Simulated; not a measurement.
{"material": "LaIr₅ on 3C-SiC(110)", "family": "contacts to silicon carbide", "design": {"semiconductor": "3C-SiC", "face": "(110)", "contact": "LaIr5"}, "name": "LaIr₅ on 3C-SiC(110)", "semiconductor": "3C-SiC", "semiconductor_face": "(110)", "contact": "LaIr5", "contact_structure": "relaxed from COD 1523280", "contact_space_group": "P6/mmm", "spin": "none, so any magnetic order is left out", "terminating_element": null, "segregated_element": null, "method": "Periodic cells of alternating semiconductor and contact, each with two interfaces and its own orientation of the contact, which takes the strain. The learned potential PET-MAD chose each cell's endings and arrangement. Our DFT code then relaxed all but the semiconductor's middle in r²SCAN (PAW, 480 eV). A barrier joins r²SCAN's Fermi level to the bulk's HSE06 band edges through the electrostatic potential in that middle, with spin–orbit coupling in the valence edge. It and the interface energy are means of the cell's two interfaces. The interface energy is against the bulk semiconductor and the strained contact, whose strain energy is the learned potential's, at the chemical potentials given, which are in the middle of any range that is left free, and against the pure element for any added atoms. That with no reservoir has each cell at the potentials that favour it least, of those that the two crystals allow. A relaxation has settled once its forces are under 0.12 eV/Å and the next step promises under 0.03 eV, or once they are under 0.35 eV/Å and two steps have gained under 0.03 eV.", "check_against_measurements": {"summary": "This method failed its comparison with measurements on such contacts. Against 8 published barriers of cleanly laid or reacted contacts on bare 6H-SiC, it was 0.39 eV off (root mean square), and 0.18 eV too high on average. Seven more, on oxygen-covered 3C-SiC, were 0.71 eV too low. Over all 15, the difference between two contacts was 0.51 eV off, which is worse than the 0.41 eV of predicting none, and had the right sign in only 12 of 23 pairs that differ by 0.2 eV or more. Most compounds, and interface energies, are unchecked. The calculated gaps are 0.11 to 0.14 eV under the measured ones in Hara's thesis (Kyoto University). So these values are this method's, and aren't known to be a real contact's.", "properties": {}}, "notes": ["with one cell, the barrier is that of the arrangement found, and another search could give a different one", "every interface is clean and at 0 K; the search lets the outer 3 to 4 Å of each crystal mix, which for a reactive metal can take up most or all of the contact, as that may be only 11 Å thick", "the search is short and can miss the lowest arrangement, and the barriers have no image lowering or band bending", "the k-mesh is shifted to leave out the zone's centre, so states at a band's very edge aren't sampled; a negative barrier means that the Fermi level lies in the band, and its size is rough", "VASP supplied the band edges' small steps from the k-mesh to the true extrema, and the spin–orbit shift"], "electron_barrier_eV": 0.88, "hole_barrier_eV": 1.34, "hse06_band_gap_eV": 2.22, "interface_energy_J_per_m2": 0.81, "interface_energy_with_no_reservoir_J_per_m2": 1.35, "values_are": "means over the cells", "cells_without_a_result": 0, "barrier_standard_error_eV": 0.27, "barrier_standard_error_is": "from the 0.27 eV by which such a contact's cells usually scatter", "chemical_potentials_against_the_elements_eV": {"Si": -0.36, "C": -0.36, "La": -0.94, "Ir": -0.19}, "cells": [{"contact_face": "(20-21)", "contact_strains_percent": [6.2, -3.5], "area_angstrom2": 53.6, "formula": "C48Ir29La7Si55", "electron_barrier_eV": 0.88, "hole_barrier_eV": 1.34, "interface_energy_J_per_m2": 0.81, "rough_electron_barriers_at_the_semiconductors_upper_and_lower_faces_from_the_field_in_its_middle_eV": [0.69, 1.08], "k_mesh": [6, 4, 1], "largest_force_eV_per_angstrom": 0.134, "relaxation_settled": true, "thickest_mixed_layer_angstrom": 1.3, "contact_atoms": 36, "contact_atoms_over_3.6_angstrom_from_the_semiconductors": 18, "structure_from_the_learned_potential": {"lattice_angstrom": [[3.079, 4.354, 0.0], [-9.236, 4.354, 0.0], [-2.576, -1.15, 32.848]], "species": ["La", "Ir", "Ir", "Ir", "Ir", "Ir", "La", "Si", "Ir", "Ir", "Ir", "Si", "Si", "Ir", "Si", "Si", "Si", "Si", "C", "Si", "C", "C", "C", "C", "Si", "Si", "C", "C", "Si", "Si", "C", "Si", "C", "Si", "C", "Si", "C", "Si", "C", "Si", "C", "Si", "C", "Si", "C", "Si", "C", "Si", "C", "Si", "C", "Si", "C", "Si", "C", "Si", "C", "Si", "C", "Si", "C", "Si", "C", "Si", "C", "Si", "C", "Si", "C", "Si", "C", "Si", "C", "Si", "C", "Si", "C", "Si", "C", "Si", "C", "Si", "C", "Si", "C", "Si", "C", "Si", "C", "Si", "C", "Si", "C", "Si", "C", "C", "Si", "C", "Si", "Si", "Si", "C", "C", "C", "C", "Si", "Si", "C", "Si", "C", "Si", "Si", "Si", "Si", "Ir", "La", "Ir", "La", "Ir", "Ir", "Ir", "La", "Ir", "Ir", "Ir", "Ir", "Ir", "La", "Ir", "Ir", "Ir", "Ir", "Ir", "La", "Ir", "Ir", "Ir", "Ir", "Ir"], "cartesian_positions_angstrom": [[-4.354, 4.245, -14.169], [-0.252, 1.261, -13.152], [-2.922, 1.359, -13.01], [-7.369, 3.76, -12.783], [-2.462, 6.153, -13.04], [-1.327, 3.521, -12.154], [-7.025, 6.853, -12.047], [-5.351, 3.653, -11.314], [-4.183, 5.782, -10.857], [-1.556, 1.164, -10.736], [-1.301, 5.89, -10.748], [-2.964, 3.849, -10.318], [-0.06, 3.985, -10.116], [-6.863, 4.729, -9.999], [-9.067, 4.437, -9.776], [-4.624, 6.504, -8.561], [-1.545, 2.098, -8.5], [-4.636, 2.298, -8.53], [-3.013, 3.289, -8.484], [-7.616, 6.425, -8.423], [0.018, 3.15, -8.463], [-6.22, 3.324, -8.415], [-6.171, 7.592, -8.38], [-1.527, 5.474, -6.988], [-0.008, 4.341, -6.968], [-3.06, 4.389, -6.976], [-4.617, 5.435, -6.959], [-1.549, 1.056, -6.93], [-6.17, 4.368, -6.906], [-0.001, -0.012, -6.874], [-7.713, 5.432, -6.84], [-4.608, 6.523, -5.407], [-6.151, 3.259, -5.375], [-1.531, 6.538, -5.41], [-3.072, 3.281, -5.412], [-7.707, 6.541, -5.363], [-6.158, 7.604, -5.358], [-1.55, 2.178, -5.402], [-0.014, 3.272, -5.398], [-6.157, 4.354, -3.848], [-4.618, 5.442, -3.848], [-3.079, 4.354, -3.848], [-1.539, 5.442, -3.848], [-9.236, 4.354, -3.848], [-7.696, 5.442, -3.848], [0.0, 4.354, -3.848], [-1.539, 1.088, -3.848], [-4.618, 6.531, -2.309], [-6.157, 3.265, -2.309], [-4.618, 2.177, -2.309], [-3.079, 3.265, -2.309], [-7.696, 6.531, -2.309], [-6.157, 7.619, -2.309], [-1.539, 2.177, -2.309], [0.0, 3.265, -2.309], [-6.157, 4.354, -0.77], [-4.618, 5.442, -0.77], [-3.079, 4.354, -0.77], [-1.539, 5.442, -0.77], [-6.157, 8.708, -0.77], [-7.696, 5.442, -0.77], [0.0, 4.354, -0.77], [-1.539, 1.088, -0.77], [-4.618, 6.531, 0.77], [-6.157, 3.265, 0.77], [-4.618, 2.177, 0.77], [-3.079, 3.265, 0.77], [-7.696, 6.531, 0.77], [-6.157, 7.619, 0.77], [-1.539, 2.177, 0.77], [0.0, 3.265, 0.77], [-6.157, 4.354, 2.309], [-4.618, 5.442, 2.309], [-3.079, 4.354, 2.309], [-1.539, 5.442, 2.309], [-9.236, 4.354, 2.309], [-7.696, 5.442, 2.309], [0.0, 4.354, 2.309], [-1.539, 1.088, 2.309], [-4.618, 6.531, 3.848], [-6.157, 3.265, 3.848], [-4.618, 2.177, 3.848], [-3.079, 3.265, 3.848], [-7.696, 6.531, 3.848], [-6.157, 7.619, 3.848], [-1.539, 2.177, 3.848], [0.0, 3.265, 3.848], [-6.152, 4.344, 5.412], [-4.62, 5.442, 5.388], [-3.084, 4.35, 5.382], [-1.549, 5.444, 5.408], [-9.235, 4.361, 5.397], [-7.686, 5.437, 5.377], [-0.002, 4.361, 5.379], [-1.54, 1.09, 5.375], [-3.074, 3.24, 6.905], [1.544, 2.192, 6.889], [-0.009, 3.256, 6.889], [-4.63, 6.541, 6.92], [-1.53, 2.154, 6.941], [-1.544, 6.504, 6.974], [-6.146, 7.631, 6.96], [-6.167, 3.253, 6.994], [-4.65, 5.41, 8.384], [-1.532, 1.083, 8.422], [-3.144, 4.298, 8.438], [0.105, 4.302, 8.444], [-7.722, 5.523, 8.432], [0.0, 0.05, 8.521], [-1.492, 5.38, 8.623], [-6.227, 4.36, 8.581], [-4.3, 2.649, 9.825], [1.316, 2.52, 9.807], [-4.652, 6.139, 10.056], [-6.314, 3.403, 10.81], [-1.452, 1.496, 10.965], [-6.042, 7.683, 10.968], [-2.041, 4.628, 11.535], [-7.733, 5.474, 11.712], [-4.012, 2.737, 12.169], [0.718, 3.459, 12.299], [-5.197, 5.324, 13.168], [0.002, 1.194, 13.776], [-7.465, 3.608, 13.658], [0.48, 5.782, 13.889], [-0.992, 3.733, 14.165], [-2.206, 6.12, 14.393], [1.827, 3.114, 15.189], [-3.396, 3.704, 15.037], [-5.856, 3.874, 15.901], [-1.28, 1.996, 16.081], [-4.417, 6.206, 15.923], [-8.243, 4.74, 16.085], [-1.106, 5.218, 16.994], [-6.342, 5.871, 17.679], [0.467, 2.362, 18.069], [-3.913, 4.115, 17.652], [2.304, 4.315, 17.983], [-2.157, 2.363, 18.512]]}, "structure_relaxed_in_r2scan": {"lattice_angstrom": [[3.079, 4.354, 0.0], [-9.236, 4.354, 0.0], [-2.664, -1.306, 32.855]], "species": ["La", "Ir", "Ir", "Ir", "Ir", "Ir", "La", "Si", "Ir", "Ir", "Ir", "Si", "Si", "Ir", "Si", "Si", "Si", "Si", "C", "Si", "C", "C", "C", "C", "Si", "Si", "C", "C", "Si", "Si", "C", "Si", "C", "Si", "C", "Si", "C", "Si", "C", "Si", "C", "Si", "C", "Si", "C", "Si", "C", "Si", "C", "Si", "C", "Si", "C", "Si", "C", "Si", "C", "Si", "C", "Si", "C", "Si", "C", "Si", "C", "Si", "C", "Si", "C", "Si", "C", "Si", "C", "Si", "C", "Si", "C", "Si", "C", "Si", "C", "Si", "C", "Si", "C", "Si", "C", "Si", "C", "Si", "C", "Si", "C", "Si", "C", "C", "Si", "C", "Si", "Si", "Si", "C", "C", "C", "C", "Si", "Si", "C", "Si", "C", "Si", "Si", "Si", "Si", "Ir", "La", "Ir", "La", "Ir", "Ir", "Ir", "La", "Ir", "Ir", "Ir", "Ir", "Ir", "La", "Ir", "Ir", "Ir", "Ir", "Ir", "La", "Ir", "Ir", "Ir", "Ir", "Ir"], "cartesian_positions_angstrom": [[-4.132, 4.178, -14.172], [-0.23, 1.304, -13.129], [-2.849, 1.366, -13.047], [-7.343, 3.836, -12.783], [-2.436, 6.214, -13.026], [-1.258, 3.559, -12.14], [-6.853, 6.833, -12.042], [-5.345, 3.673, -11.314], [-4.104, 5.724, -10.857], [-1.556, 1.23, -10.747], [-1.226, 5.951, -10.778], [-2.991, 3.726, -10.314], [-0.031, 4.005, -10.11], [-6.952, 4.66, -10.056], [-9.149, 4.455, -9.708], [-4.62, 6.503, -8.566], [-1.531, 2.122, -8.48], [-4.632, 2.291, -8.535], [-3.011, 3.282, -8.461], [-7.639, 6.397, -8.416], [0.028, 3.166, -8.464], [-6.225, 3.324, -8.42], [-6.192, 7.559, -8.379], [-1.53, 5.477, -6.992], [-0.001, 4.348, -6.962], [-3.06, 4.389, -6.965], [-4.618, 5.436, -6.967], [-1.539, 1.059, -6.927], [-6.171, 4.367, -6.901], [-0.006, -0.025, -6.86], [-7.718, 5.418, -6.835], [-4.61, 6.522, -5.406], [-6.15, 3.256, -5.376], [-1.528, 6.539, -5.411], [-3.072, 3.282, -5.408], [-7.712, 6.534, -5.361], [-6.161, 7.595, -5.356], [-1.548, 2.181, -5.397], [-0.012, 3.274, -5.398], [-6.157, 4.354, -3.848], [-4.618, 5.442, -3.848], [-3.079, 4.354, -3.848], [-1.539, 5.442, -3.848], [-9.236, 4.354, -3.848], [-7.696, 5.442, -3.848], [0.0, 4.354, -3.848], [-1.539, 1.088, -3.848], [-4.618, 6.531, -2.309], [-6.157, 3.265, -2.309], [-4.618, 2.177, -2.309], [-3.079, 3.265, -2.309], [-7.696, 6.531, -2.309], [-6.157, 7.619, -2.309], [-1.539, 2.177, -2.309], [0.0, 3.265, -2.309], [-6.157, 4.354, -0.77], [-4.618, 5.442, -0.77], [-3.079, 4.354, -0.77], [-1.539, 5.442, -0.77], [-6.157, 8.708, -0.77], [-7.696, 5.442, -0.77], [0.0, 4.354, -0.77], [-1.539, 1.088, -0.77], [-4.618, 6.531, 0.77], [-6.157, 3.265, 0.77], [-4.618, 2.177, 0.77], [-3.079, 3.265, 0.77], [-7.696, 6.531, 0.77], [-6.157, 7.619, 0.77], [-1.539, 2.177, 0.77], [0.0, 3.265, 0.77], [-6.157, 4.354, 2.309], [-4.618, 5.442, 2.309], [-3.079, 4.354, 2.309], [-1.539, 5.442, 2.309], [-9.236, 4.354, 2.309], [-7.696, 5.442, 2.309], [0.0, 4.354, 2.309], [-1.539, 1.088, 2.309], [-4.618, 6.531, 3.848], [-6.157, 3.265, 3.848], [-4.618, 2.177, 3.848], [-3.079, 3.265, 3.848], [-7.696, 6.531, 3.848], [-6.157, 7.619, 3.848], [-1.539, 2.177, 3.848], [0.0, 3.265, 3.848], [-6.147, 4.349, 5.407], [-4.612, 5.443, 5.388], [-3.078, 4.35, 5.382], [-1.543, 5.445, 5.414], [-9.234, 4.365, 5.395], [-7.684, 5.439, 5.374], [0.002, 4.36, 5.378], [-1.539, 1.091, 5.378], [-3.064, 3.248, 6.911], [1.546, 2.198, 6.878], [-0.008, 3.262, 6.884], [-4.621, 6.553, 6.913], [-1.523, 2.156, 6.942], [-1.535, 6.512, 6.974], [-6.142, 7.635, 6.957], [-6.156, 3.263, 6.994], [-4.636, 5.432, 8.391], [-1.52, 1.081, 8.433], [-3.129, 4.327, 8.431], [0.113, 4.301, 8.442], [-7.711, 5.531, 8.417], [0.013, 0.05, 8.525], [-1.484, 5.405, 8.649], [-6.214, 4.39, 8.563], [-4.355, 2.704, 9.856], [1.339, 2.502, 9.794], [-4.654, 6.189, 10.049], [-6.346, 3.509, 10.821], [-1.458, 1.633, 10.928], [-6.032, 7.779, 10.893], [-2.069, 4.681, 11.537], [-7.892, 5.629, 11.798], [-4.06, 2.783, 12.223], [0.984, 3.738, 12.418], [-5.256, 5.399, 13.048], [-0.238, 0.912, 13.836], [-7.459, 3.631, 13.611], [0.307, 5.718, 13.995], [-1.058, 3.532, 14.099], [-2.322, 6.06, 14.332], [1.76, 2.864, 15.221], [-3.549, 3.742, 14.839], [-5.921, 3.884, 15.833], [-1.264, 1.865, 16.086], [-4.457, 6.192, 15.925], [-8.363, 4.588, 16.15], [-1.106, 5.068, 16.865], [-6.354, 5.715, 17.716], [0.4, 2.236, 18.06], [-3.978, 4.098, 17.576], [2.174, 4.179, 17.996], [-2.242, 2.173, 18.54]]}}], "notes_on_the_results": {"notes": ["the search could add or remove atoms at the chemical potentials given, as if from a reservoir, and the interface energy includes what that gained; had the two crystals been their only source, with pure elements left over, the same cells would give 1.35 J/m², or less if those elements reacted in turn"]}, "run_times": ["structure search with the learned potential PET-MAD (139 atoms): 642 s on 16 vCPUs (AMD EPYC).", "r²SCAN relaxation in our DFT code (139 atoms): 356 s on 16 vCPUs (Intel Xeon).", "r²SCAN single point in our DFT code (139 atoms): 717 s on 16 vCPUs (Intel Xeon)."]}